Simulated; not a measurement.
{"formula": "Pd5CuGa6", "space_group": "Cmmm", "property": "orbital make-up of the electronic states", "method": {"name": "r²SCAN, with Löwdin's projections of the states", "program": "our DFT code", "known_error": "In our tests on 61 crystals, our DFT code and VASP agreed within 0.05 eV on a centre and 1 point on a share nine times in ten, but another choice of orbitals often changes a share by 10 to 60% of itself, and typically moves a centre by 0.1 eV, or by 0.3 for an early metal's d and 0.7 for a metal's p."}, "notes": ["Our DFT code projects the states on free atoms' orbitals, made orthogonal by Löwdin's method, and our own script averages over energy, so counts and shares are approximate.", "A shell's centre is the mean energy of the middle 80% of its filled states, over all its element's atoms, and its marks are the means around their 10% and 90% points. Its count includes its share of the bonds, so a formally empty shell has one too.", "Energies are from the Fermi level, and states are counted down to −12 eV, or −17 for Ga 4s and Ga 4p. A shell may have gaps between its marks, so its centre is a mean and needn't be a level. Weight in a distant band can pull a mark far out, and the centre too.", "Densities of states are of both spins, and are converged to about 5%, except beside narrow peaks and in dips. Those at the Fermi level are averaged over about 0.1 eV, so beside a steep edge they take in its tail.", "The rest of the states lies in shells that aren't named, such as most elements' outer s, or in no orbital, as between the atoms. Most metals' empty p shells aren't projected on, so their neighbours' counts and shares take in part of that weight."], "values": {"filled_shells": {"Pd 4d": {"electrons_per_atom": 9.3, "centre_eV": -3.76, "lower_mark_eV": -5.8, "upper_mark_eV": -2.0}, "Cu 3d": {"electrons_per_atom": 9.7, "centre_eV": -3.59, "lower_mark_eV": -4.7, "upper_mark_eV": -2.6}, "Ga 4s": {"electrons_per_atom": 1.1, "centre_eV": -7.36, "lower_mark_eV": -10.0, "upper_mark_eV": -1.3}, "Ga 4p": {"electrons_per_atom": 2.2, "centre_eV": -4.35, "lower_mark_eV": -8.6, "upper_mark_eV": -0.8}}, "states_at_the_fermi_level_per_eV_per_atom": 0.26, "mean_states_per_eV_per_atom_in_ranges_from_the_fermi_level": {"−1.5 to 0 eV": 0.42, "−0.3 to 0 eV": 0.3, "0 to 0.3 eV": 0.25, "0 to 1.5 eV": 0.26}, "shares_at_the_fermi_level_percent": {"Ga 4p": 45, "Pd 4d": 31, "Ga 4s": 14, "Cu 3d": 2, "the rest": 8}, "states_at_the_fermi_level_per_eV_per_atom_of_its_element": {"Pd 4d": 0.19, "Cu 3d": 0.072, "Ga 4s": 0.075, "Ga 4p": 0.24}}, "structure": {"cell": {"a": 4.294, "b": 12.93, "c": 6.217}, "sites": [["Pd", "2a", 0, 0, 0], ["Pd", "4i", 0, 0.3323, 0], ["Pd", "4j", 0, 0.3331, 0.5], ["Cu", "2d", 0, 0, 0.5], ["Ga", "4l", 0, 0.5, 0.2549], ["Ga", "8n", 0, 0.1647, 0.252]], "relaxed_in": "r²SCAN", "starting_structure": "a calculated one from the Alexandria database"}, "ground_state": {"method": "r²SCAN", "program": "our DFT code", "energy_above_hull_meV_per_atom": 96, "magnetic_order": "none"}, "notes_on_the_results": {"notes": ["Within 1.5 eV of the Fermi level the density of states, per eV and atom and averaged over about 0.1 eV, is highest (0.52) at −1.00 eV. It stays above half of that from −1.68 to +0.03 eV, which reaches beyond those 1.5 eV. Within 1.5 eV of the Fermi level it is lowest (0.24) at +0.60 eV.", "The remaining notes are on the crystal's structure and ground state.", "The crystal's relaxation began in space group C2/m with 12 atoms in the primitive cell, and ended within 0.03 Å of the higher symmetry of space group Cmmm."]}, "run_times": {"this_property": ["Our DFT code, r²SCAN single point with density of states (12 atoms, 486 k-points, 2,816-point k-mesh for the density of states): 69 s on 16 vCPUs (Intel Xeon)."]}}